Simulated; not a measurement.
{"formula": "ZrTiCo2", "space_group": "Cmcm", "property": "relaxed structure and formation energy", "method": {"name": "r²SCAN", "program": "dft", "known_error": "On magnetic metals in our tests, it missed measured formation enthalpies by 0.08 eV per atom and volumes by 2% on average. Its competing phases and elements may have used any of our builds. Put on one zero, their energies agreed within 0.13 meV per atom in nine of ten, but about one magnetic run in fifty ended in another state."}, "notes": ["A learned potential took the relaxation's first steps, and DFT finished it. No distortion of lower symmetry was looked for, except any that an order of spins or orbitals brings, so the crystal may be unstable against one.", "The hull is built from a list of measured and predicted phases of these elements, in the same method. Most of those were relaxed by a learned potential and then loosely by DFT, which in a few left the potential's cell as it was.", "In our tests the cohesive energies of 22 transition metals missed by 0.4 eV per atom on average, and a compound carries its elements' errors in proportion.", "The states at the Fermi level are averaged over about 0.1 eV.", "The formation energy is relative to ω-Zr (lower in r²SCAN than its usual form), ω-Ti (lower in r²SCAN than its usual form) and ferromagnetic fcc Co (lower in r²SCAN than its usual form).", "r²SCAN puts the magnetic metals Cr, Fe and Co too low in energy beside many of their compounds, so one that has been made can seem unstable, most of all where that element is among its competing phases. In our tests, the formation energies of CoSb, Co₂P, Zr₂Co, HfCo₂, FeGe, FeSi and Cr₃Si lay about 0.1 to 0.2 eV per atom above measured ones, but those of Pt's alloys with Cr or Fe (CrPt₃, FePt, FePt₃ and Fe₃Pt) lay about as far below.", "r²SCAN can give a metal moments that are too large, or that the real one lacks, and can choose the wrong order."], "caution": "Some of these results are doubtful; see the notes after them.", "structure": {"cell": {"a": 6.225, "b": 8.822, "c": 4.364}, "sites": [["Zr", "4c", 0, 0.1306, 0.25], ["Ti", "4c", 0, 0.6189, 0.25], ["Co", "8g", 0.2388, 0.3789, 0.25]], "relaxed_in": "r²SCAN", "before_relaxation": {"source": "a calculated one from the Alexandria database", "space_group": "P2_1/m", "cell": {"a": 4.85, "b": 3.998, "c": 6.55, "beta": 109.9}, "sites": [["Zr", "2e", 0.219, 0.25, 0.4256], ["Ti", "2e", 0.2014, 0.25, 0.9277], ["Co", "2e", 0.6665, 0.25, 0.2556], ["Co", "2e", 0.6701, 0.25, 0.8304]]}}, "values": {"formation_energy_eV_per_atom": -0.326, "energy_above_hull_meV_per_atom": 37, "cohesive_energy_eV_per_atom": 5.28, "band_gap_eV": 0.0, "states_at_fermi_level_per_eV_per_atom": 0.54, "unenhanced_sommerfeld_coefficient_mJ_per_K2_per_mol_of_atoms": 1.28, "density_g_per_cm3": 7.12, "volume_Å3_per_atom": 14.98, "magnetic_order": "ferromagnetic", "kind_of_order_is_decided_in_this_method": true, "net_moment_μB_per_formula_unit": 1.89, "dimensions_of_bonding": 3, "is_polar": false, "nearest_neighbours_Å": {"Ti–Co": 2.59, "Zr–Co": 2.65}, "neighbours": {"Zr": "8 Co (2 at 2.65, 4 at 2.72 and 2 at 2.75 Å), 4 Ti at 3.11 Å and 2 Zr at 3.17 Å", "Ti": "8 Co (2 at 2.59, 4 at 2.64 and 2 at 2.81 Å), 2 Ti at 3.03 Å and 4 Zr at 3.11 Å", "Co": "4 Ti (1 at 2.59, 2 at 2.64 and 1 at 2.81 Å), 4 Zr (1 at 2.65, 2 at 2.72 and 1 at 2.75 Å) and 5 Co (1 at 2.97, 2 at 3.05 and 2 at 3.16 Å)"}, "lowest_mixture_of_other_formulas": [{"formula": "TiCo", "space_group": "Pm-3m", "share_of_atoms": 0.5, "formation_energy_eV_per_atom": -0.408, "structure_is_from": "the Materials Project"}, {"formula": "ZrCo", "space_group": "Pm-3m", "share_of_atoms": 0.5, "formation_energy_eV_per_atom": -0.318, "structure_is_from": "the Materials Project"}], "energy_above_that_mixture_meV_per_atom": 37}, "notes_on_the_results": {"notes": ["The crystal's relaxation moved far from the starting structure.", "The crystal's relaxation began in space group P2_1/m with 8 atoms in the primitive cell, and ended within 0.03 Å of the higher symmetry of space group Cmcm.", "Another structure of this formula, one built by analogy with a form of HfZrCo₂, in space group Fm-3m, lies 3 meV per atom above the crystal, which counts as a tie, and has nearly the same volume."]}, "run_times": {"relaxation_and_ground_state": ["The learned potential PET-OMat, first guess at the structure, which DFT may not use (8 atoms): 8 s on 4 vCPUs (AMD EPYC).", "r²SCAN single point, 32 runs (8 atoms): from 16 s (270 k-points, light settings) to 5.5 min (270 k-points, spin-polarised, light settings) on 4 vCPUs (Intel Xeon), summing to 44 min.", "r²SCAN single point, 40 runs: from 6 s (16 atoms, 128 k-points, spin-polarised, light settings) to 1.9 min (16 atoms, 140 k-points, spin-polarised, light settings) on 16 vCPUs, summing to 23 min.", "r²SCAN relaxation, 21 runs: from 14 s (16 atoms, 168 k-points, spin-polarised, 5 steps) to 2.6 min (8 atoms, 324 k-points, spin-polarised, 14 steps) on 16 vCPUs, summing to 21 min.", "r²SCAN single point (8 atoms, 294 k-points, spin-polarised, light settings): 13 min on 4 vCPUs (Intel Xeon).", "r²SCAN single point with band energies (8 atoms, 720 k-points, bands at 283 k-points, spin-polarised): 33 s on 16 vCPUs (Intel Xeon).", "Together these used 16 vCPU-hours."]}}